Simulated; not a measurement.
{"formula": "MgTi2O2(PO4)2", "space_group": "P2_1/c", "property": "point defect", "of": {"defect": "O vacancy", "site": ["O", "4e", 0.2313, 0.1607, 1.0015]}, "method": {"name": "HSE06 supercell at one k-point, with the atoms held where r²SCAN left them after a search in PBEsol, and corrected for its size", "program": "VASP 6.6.1, with our DFT code for the band gap and the permittivities, and pydefect 0.10.1 for the correction", "known_error": "Seven anion vacancies' levels were 0.5 eV from measured ones on average."}, "notes": ["Charges from +2 to 0 were calculated, in a supercell of 90 atoms whose images lie 10.4 Å apart. There, at one mean-value k-point, away from Γ, VASP relaxed seven defect structures with PBEsol, and then, with r²SCAN, the best at each charge that the defect held. A relaxation stops, often at its first step in the second functional, once it is predicted to gain under 4 meV more in the first or 8 meV in the second, and that gain is counted. One that runs out of steps may have up to 50 meV left. The size correction (after Kumagai and Oba) uses a static permittivity of 8.9 to 14.2 by axis. Of three sites it is on the one that is lowest at a charge of +2, by 1.52 and 1.68 eV in PBEsol. Its other charges were started only there, and on another site its levels may differ. Of the five sites that O has, only three were calculated.", "The remaining notes are on the crystal's structure and ground state.", "In a wide-gap oxide of Ti, V, Nb, Ta, Mo or W, the gap in r²SCAN is typically 0 to 15% below the measured edge of absorption, by our tests."], "caution": "Some of these results are doubtful; see the notes after them.", "values": {"stable_charges": null, "transition_levels": null}, "structure": {"cell": {"a": 7.36, "b": 7.404, "c": 7.323, "beta": 119.47}, "sites": [["Mg", "2a", 0, 0, 0], ["Ti", "4e", 0.2665, 0.2225, 0.793], ["P", "4e", 0.2444, 0.6216, 0.9947], ["O", "4e", 0.0593, 0.7481, 0.4134], ["O", "4e", 0.2139, 0.0034, 0.3136], ["O", "4e", 0.2313, 0.1607, 1.0015], ["O", "4e", 0.2592, 0.5083, 0.1768], ["O", "4e", 0.443, 0.7336, 0.0716]], "relaxed_in": "r²SCAN", "starting_structure": "a calculated one from the Materials Project"}, "ground_state": {"method": "r²SCAN", "program": "our DFT code", "energy_above_hull_meV_per_atom": 0, "magnetic_order": "none"}, "notes_on_the_results": {"notes": ["VASP then ran HSE06 on three of the defect's structures and on the perfect cell, with the atoms held. Those are the states that were stable in r²SCAN or might become so, and the hybrid hasn't tested any other charge. The valence-band top is the perfect cell's highest level, moved by r²SCAN's step from its k-point to the true top, and the gap of 5.1 eV is HSE06's by our DFT code.", "Its levels in HSE06 aren't settled, since not every run finished soundly.", "Counting from the valence-band top, the study from r²SCAN's energies, in the same gap, has (+2/+1) at 3.59 eV; (+1/0) not settled.", "These further numbers aren't settled. By HSE06's own states, at +2 and +1, (+2/+1) lies 1.67 eV below the conduction-band bottom."]}, "run_times": {"this_property": ["Our DFT code, r²SCAN single point (30 atoms, 36 k-points): 15 s on 4 vCPUs (AMD EPYC).", "Our DFT code, HSE06 single point with band energies (30 atoms, 20 k-points, bands at 3 k-points): 1.8 min on 16 vCPUs (AMD EPYC).", "Our DFT code, r²SCAN single point with band energies (30 atoms, 64 k-points, bands at 4 k-points): 7 s on 16 vCPUs (AMD EPYC).", "Our DFT code, r²SCAN DFPT Γ-point phonons, permittivity and Born charges with their ground state (30 atoms, 36 k-points, further k-points of its own for the field's response): 82 s on 16 vCPUs (AMD EPYC).", "pydefect, finite-size charge corrections, 9 runs: 2 to 3 s each on 4 vCPUs, summing to 22 s.", "Its runs, timed or not, include those on the perfect crystal, and the semilocal search for the defect's structures."]}}